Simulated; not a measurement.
{"formula": "CsKBiO3", "space_group": "C2/c", "property": "relaxed structure and formation energy", "method": {"name": "r²SCAN", "program": "dft", "known_error": "On oxides and halides in our tests, it missed measured formation enthalpies by 0.07 eV per atom and volumes by 1% on average. Its competing phases and elements may have used any of our builds. Put on one zero, their energies agreed within 0.13 meV per atom in nine of ten, but about one magnetic run in fifty ended in another state."}, "notes": ["A learned potential took the relaxation's first steps, and DFT finished it. No distortion of lower symmetry was looked for, except any that an order of spins or orbitals brings, so the crystal may be unstable against one.", "The values with spin–orbit coupling rest on a further run, with no atom moved. All the others leave it out. In our tests on four compounds of Pb, formation energies lay 0.12 eV per atom below measured enthalpies on average without the coupling, and 0.03 below with it.", "The hull is built from a list of measured and predicted phases of these elements, in the same method. Most of those were relaxed by a learned potential and then loosely by DFT, which in a few left the potential's cell as it was.", "Without spin–orbit coupling, which lowers free atoms of Tl, Pb, Bi and Po, the cohesive energy is too high.", "A label such as O1 counts that element's sites, in the structure's order.", "The formation energy is relative to bcc Cs, bcc K, rhombohedral Bi and O₂ molecules.", "Our list of phases has no other structure of this formula, so none was compared."], "caution": "Some of these results are doubtful; see the notes after them.", "structure": {"cell": {"a": 6.534, "b": 12.763, "c": 6.364, "beta": 97.48}, "sites": [["Cs", "4e", 0, 0.2536, 0.25], ["K", "4e", 0, 0.5805, 0.25], ["Bi", "4e", 0, 0.9442, 0.25], ["O", "4e", 0, 0.7827, 0.25], ["O", "8f", 0.2057, 0.0264, 0.4978]], "relaxed_in": "r²SCAN", "before_relaxation": {"source": "a calculated one from the Alexandria database", "space_group": "C2/c", "cell": {"a": 6.648, "b": 13.054, "c": 6.411, "beta": 97.34}, "sites": [["Cs", "4e", 0, 0.2504, 0.25], ["K", "4e", 0, 0.5803, 0.25], ["Bi", "4e", 0, 0.9436, 0.25], ["O", "4e", 0, 0.7825, 0.25], ["O", "8f", 0.2053, 0.0264, 0.4962]]}}, "values": {"formation_energy_eV_per_atom": -1.366, "energy_above_hull_meV_per_atom": 69, "cohesive_energy_eV_per_atom": 3.42, "band_gap_eV": 0.0, "states_at_fermi_level_per_eV_per_atom": 0.18, "unenhanced_sommerfeld_coefficient_mJ_per_K2_per_mol_of_atoms": 0.43, "density_g_per_cm3": 5.42, "volume_Å3_per_atom": 21.92, "magnetic_order": "none", "formation_energy_with_spin_orbit_eV_per_atom": -1.294, "band_gap_with_spin_orbit_eV": 0.0, "states_at_fermi_level_with_spin_orbit_per_eV_per_atom": 0.18, "dimensions_of_bonding": 3, "is_polar": false, "nearest_neighbours_Å": {"Bi–O": 2.06, "K–O": 2.58, "Cs–O": 3.22}, "neighbours": {"Cs": "8 O at 3.22 to 3.65 Å [distorted CsO₈ cube; 2 more O at 4.21 Å]", "K": "5 O (1 at 2.58, 2 at 2.71 and 2 at 2.73 Å)", "Bi": "5 O (1 at 2.06, 2 at 2.20 and 2 at 2.25 Å)", "O1": "1 Bi at 2.06 Å, 1 K at 2.58 Å and 4 Cs (2 at 3.22 and 2 at 3.29 Å)", "O2": "2 Bi at 2.20 and 2.25 Å (103° apart), 2 K at 2.71 and 2.73 Å and 2 Cs at 3.49 and 3.65 Å"}, "shortest_distances_of_other_pairs_Å": {"Bi–Bi": 3.49, "K–Bi": 3.7, "K–K": 3.79, "Cs–K": 3.82, "Cs–Bi": 3.95}, "lowest_mixture_of_other_formulas": [{"formula": "Cs3BiO4", "space_group": "P-1", "share_of_atoms": 0.444, "formation_energy_eV_per_atom": -1.389, "structure_is_by_analogy": true}, {"formula": "KBiO2", "space_group": "C2/c", "share_of_atoms": 0.333, "formation_energy_eV_per_atom": -1.496, "structure_is_from": "the Materials Project"}, {"formula": "K3BiO4", "space_group": "P-1", "share_of_atoms": 0.222, "formation_energy_eV_per_atom": -1.434, "structure_is_from": "the Materials Project"}], "energy_above_that_mixture_meV_per_atom": 69}, "notes_on_the_results": {"notes": ["The states at the Fermi level are averaged over about 0.1 eV. Its bands overlap so little that this average may be what gives it most of them, so they and the Sommerfeld coefficient are only rough.", "Through its 5 O, Bi shares edges with 2 Bi. That count leaves out Cs and K.", "No moments survive from a start with parallel spins.", "It has no gap, as the valence and conduction bands overlap, by at least 0.06 eV.", "With spin–orbit coupling it has no gap, as the valence and conduction bands overlap by at least 0.07 eV. Without it there is none, as they overlap by at least 0.06 eV. The two overlaps come from different k-points, so a change in them needn't all be the coupling's.", "Its bands, in r²SCAN, touch or overlap only slightly, and that functional can close a real gap."]}, "run_times": {"relaxation_and_ground_state": ["The learned potential PET-MAD, first guess at the structure, which DFT may not use (12 atoms): 19 s on 4 vCPUs (Intel Xeon).", "r²SCAN single point, 2 runs (12 atoms): 15 s (90 k-points, light settings) and 16 s (36 k-points, spin-polarised) on 4 vCPUs (Intel Xeon).", "r²SCAN single point, 2 runs (12 atoms): 5 s (90 k-points, spin-polarised, light settings) and 13 s (360 k-points) on 16 vCPUs (Intel Xeon).", "r²SCAN relaxation (12 atoms, 144 k-points, 6 steps): 12 s on 16 vCPUs (Intel Xeon).", "r²SCAN single point with band energies, 3 runs (12 atoms, 162 k-points): from 8 s (bands at 30 k-points) to 12 s (bands at 62 k-points) on 16 vCPUs (Intel Xeon), summing to 30 s.", "r²SCAN single point with density of states (12 atoms, 90 k-points, 720-point k-mesh for the density of states): 15 s on 16 vCPUs (Intel Xeon).", "r²SCAN+SOC single point with density of states (12 atoms, 90 k-points, 720-point k-mesh for the density of states): 48 s on 16 vCPUs (Intel Xeon).", "r²SCAN+SOC single point with band energies (12 atoms, 90 k-points, bands at 12 k-points): 14 s on 16 vCPUs (Intel Xeon).", "Together these used 40 vCPU-minutes."]}}